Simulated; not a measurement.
{"formula": "TlNbF6", "space_group": "Fm-3m", "property": "relaxed structure and formation energy", "method": {"name": "r²SCAN", "program": "our DFT code", "known_error": "On oxides and halides in our tests, it missed measured formation enthalpies by 0.07 eV per atom and volumes by 1% on average. Its competing phases and elements may have used any of our builds. Put on one zero, their energies agreed within 0.13 meV per atom in nine of ten, but about one magnetic run in fifty ended in another state."}, "notes": ["A learned potential took the relaxation's first steps, and DFT finished it. No distortion of lower symmetry was looked for, except any that an order of spins or orbitals brings, so the crystal may be unstable against one.", "The values with spin–orbit coupling rest on a further run, with no atom moved. All the others leave it out. In our tests on six compounds, our DFT code and VASP differed by 0.01 eV per atom on average in the coupling's effect on the formation energy.", "The hull is built from a list of measured and predicted phases of these elements, in the same method. Most of those were relaxed by a learned potential and then loosely by DFT, which in a few left the potential's cell as it was.", "In our tests the cohesive energies of 22 transition metals missed by 0.4 eV per atom on average, and a compound carries its elements' errors in proportion.", "Without spin–orbit coupling, which lowers free atoms of Tl, Pb, Bi and Po, the cohesive energy is too high.", "The formation energy is relative to hcp Tl, bcc Nb and F₂ molecules.", "The gap of a halide in r²SCAN is typically 25 to 35% too narrow, by our tests."], "values": {"formation_energy_eV_per_atom": -3.068, "energy_above_hull_meV_per_atom": 32, "cohesive_energy_eV_per_atom": 4.79, "band_gap_eV": 4.61, "gap_is_direct": true, "least_direct_gap_eV": 4.61, "density_g_per_cm3": 3.26, "volume_Å3_per_atom": 26.15, "magnetic_order": "none", "formation_energy_with_spin_orbit_eV_per_atom": -3.042, "band_gap_with_spin_orbit_eV": 4.56, "least_direct_gap_with_spin_orbit_eV": 4.56, "dimensions_of_bonding": 3, "is_polar": false, "nearest_neighbours_Å": {"Nb–F": 1.91, "Tl–F": 2.81}, "neighbours": {"Tl": "6 F at 2.81 Å [TlF₆ octahedron]", "Nb": "6 F at 1.91 Å [NbF₆ octahedron]", "F": "1 Nb at 1.91 Å and 1 Tl at 2.81 Å (Nb–F–Tl 180°)"}, "lowest_mixture_of_other_formulas": [{"formula": "Tl2NbF7", "space_group": "P2_1/c", "share_of_atoms": 0.625, "formation_energy_eV_per_atom": -2.884, "structure_is_by_analogy": true}, {"formula": "NbF5", "space_group": "C2/m", "share_of_atoms": 0.375, "formation_energy_eV_per_atom": -3.339, "structure_is_from": "the Materials Project"}], "energy_above_that_mixture_meV_per_atom": -14}, "structure": {"cell": {"a": 9.423}, "sites": [["Tl", "4a", 0, 0, 0], ["Nb", "4b", 0.5, 0.5, 0.5], ["F", "24e", 0.2978, 0, 0]], "relaxed_in": "r²SCAN", "before_relaxation": {"source": "a calculated one from the Open Quantum Materials Database", "space_group": "Fm-3m", "cell": {"a": 9.037}, "sites": [["Tl", "4a", 0, 0, 0], ["Nb", "4b", 0.5, 0.5, 0.5], ["F", "24e", 0.2871, 0, 0]]}}, "notes_on_the_results": {"notes": ["Through its 6 F, Tl shares corners with 6 Nb. Through its 6 F, Nb shares corners with 6 Tl.", "The crystal lies 32 meV per atom above another structure of this formula, one from our own calculations in space group R-3. That structure has a formation energy of −3.100 eV per atom and 16.2 Å³ per atom, and is listed with 8 atoms in its primitive cell. On its own mesh of k-points, that structure's gap is 4.6 eV in r²SCAN.", "The relaxed crystal is itself among the listed phases, one from OQMD.", "No moments survive from a start with parallel spins.", "The band gap is direct, at L."]}, "run_times": {"relaxation_and_ground_state": ["The learned potential PET-MAD, first guess at the structure, which DFT may not use (8 atoms): 11 s on 4 vCPUs (AMD EPYC).", "Our DFT code, r²SCAN single point, 2 runs (8 atoms): 4 s (3×3×3 k-mesh) and 6 s (4×4×4 k-mesh, spin-polarised) on 4 vCPUs (AMD EPYC).", "Our DFT code, r²SCAN relaxation, 2 runs (8 atoms): 7 s (4×4×4 k-mesh, 5 steps) and 8 s (6×6×6 k-mesh, 2 steps) on 4 vCPUs (AMD EPYC).", "Our DFT code, r²SCAN single point with band energies, 2 runs (8 atoms, 4×4×4 k-mesh): 6 s (bands at 32 k-points) and 7 s (bands at 12 k-points) on 4 vCPUs (AMD EPYC).", "Our DFT code, r²SCAN+SOC single point with band energies (8 atoms, 3×3×3 k-mesh, bands at 8 k-points): 8 s on 4 vCPUs (AMD EPYC).", "Together these used 3.8 vCPU-minutes."]}}